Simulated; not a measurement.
{"formula": "SiP2", "space_group": "Pbam", "property": "Bader charges", "method": {"name": "r²SCAN+rVV10, with Bader's analysis of the density", "program": "our DFT code", "known_error": "In our tests on over 100 crystals, our DFT code's and VASP's mean charges of an element differed by 0.01 e in the median, and by about 0.3 e at most, in perchlorates, where our DFT code's match a calculation with all the electrons."}, "notes": ["Sites are numbered by element in the order of the structure's list, and are given only where an element's atoms differ by 0.05 e or more.", "A Bader charge is not an oxidation state: in a salt it's usually smaller, and in an alloy it also counts how the atoms share the space.", "Our own script averages the atoms' charges, and gives any maximum of the density on a bond between two like atoms of a non-metal or metalloid to those atoms.", "The remaining notes are on the crystal's structure and ground state.", "The gap in r²SCAN+rVV10 is typically 20 to 30% too narrow, by our tests."], "structure": {"cell": {"a": 9.917, "b": 14.535, "c": 3.439}, "sites": [["Si", "4g", 0.093, 0.1505, 0], ["Si", "4h", 0.1895, 0.7661, 0.5], ["P", "4g", 0.1709, 0.2959, 0], ["P", "4g", 0.2277, 0.5529, 0], ["P", "4h", 0.0422, 0.8849, 0.5], ["P", "4h", 0.1109, 0.6145, 0.5]], "relaxed_in": "r²SCAN+rVV10", "starting_structure": "a calculated one from the Materials Project"}, "values": {"mean_charges_e": {"Si": 1.97, "P": -0.99}, "charges_of_unlike_sites_e": {"Si1": 2.06, "Si2": 1.89, "P1": -1.52, "P2": -0.47, "P3": -1.57, "P4": -0.39}, "mean_basin_volumes_Å3": {"Si": 9.0, "P": 26.5}}, "ground_state": {"method": "r²SCAN+rVV10", "program": "our DFT code", "energy_above_hull_meV_per_atom": 23, "magnetic_order": "none"}, "notes_on_the_results": {"notes": ["The remaining notes are on the crystal's structure and ground state.", "The crystal lies 23 meV per atom above another structure of this formula, a measured one (COD 8104412) in space group Pa-3, whose strongest bonds, judged by their lengths, form a three-dimensional network."]}, "run_times": {"this_property": ["Our DFT code, r²SCAN+rVV10 single point with Bader charges (24 atoms, 84 k-points): 19 s on 16 vCPUs (AMD EPYC)."]}}